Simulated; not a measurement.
{"formula": "Ra4PbO5", "space_group": "I4", "property": "spin–orbit splittings at the band edges", "method": {"name": "r²SCAN with spin–orbit coupling", "program": "dft", "known_error": "In our tests on 11 semiconductors with no atom heavier than tellurium, r²SCAN's split-off energies were typically 5% under the measured ones (in Carrier and Wei, arXiv:cond-mat/0403409), while its gaps are usually too narrow, and its spin splittings have had only one test against measurement (Sakano et al., arXiv:1205.3005)."}, "notes": ["The bands, and so the gap, were made self-consistent with spin–orbit coupling, with no atom moved.", "Coordinates of k are in the reciprocal axes of the conventional cell.", "The remaining notes are on the crystal's structure and ground state.", "Nearly all the compounds of Ra from which the hull is built are copies of like elements' compounds, so a missing competing phase is likelier than usual.", "The gap in r²SCAN is typically 20 to 30% too narrow, by our tests."], "caution": "The crystal's structure or ground state is in some doubt; see the notes after the results.", "values": {"r²SCAN_gap_without_the_coupling_eV": 2.85, "r²SCAN_gap_with_the_coupling_eV": 2.84, "valence_top_at": "near k = (0.01, 0.49, 0.5)", "conduction_bottom_at": "near k = (0.52, 0.48, 0)", "valence_spin_splitting_meV": 1, "valence_spin_splitting_coefficient_α_eV_Å": "under 0.05", "conduction_spin_splitting_meV": 3, "conduction_spin_splitting_coefficient_α_eV_Å": 0.08}, "structure": {"cell": {"a": 8.811, "c": 5.767}, "sites": [["Ra", "8c", 0.1047, 0.2969, 0], ["Pb", "2a", 0, 0, 0.4949], ["O", "2a", 0, 0, 0.1241], ["O", "8c", 0.0941, 0.2979, 0.4991]], "relaxed_in": "r²SCAN", "starting_structure": "a guess, made by putting other elements into another crystal's structure, with its cell estimated from like compounds, by learned potentials and a fit to DFT's volumes"}, "ground_state": {"method": "r²SCAN", "program": "dft", "energy_above_hull_meV_per_atom": 32, "magnetic_order": "none"}, "notes_on_the_results": {"notes": ["Without the coupling, neither edge is a threefold level that lies clear of the other bands, so no split-off energy is given.", "Spins at the valence edge: the band's two branches lie within 1 meV of each other. Near the zone-boundary point k = (0.5, 0, 0.5) they have no splitting that is linear in k, or one with a coefficient under 0.05 eV Å. The fit gives about 0.037, which is too small to be resolved here.", "Spins at the conduction edge: the band's two branches lie 2.6 meV apart. The edge lies 0.016 Å⁻¹ from the zone-boundary point k = (0.5, 0.5, 0), where time reversal makes them meet, and under 1 meV lower than the band there. Near that point they part by 2αk, with a linear coefficient α of 0.08 eV Å roughly along [1 −1 0], 0.07 along [0 0 1], and next to nothing at right angles to both. The spins point towards the point or away from it, in a radial pattern. Their component along any one axis makes up at most 60% of their squared length, with each direction of k weighted by its splitting squared. The points that are equivalent to it, or nearly, have other axes, and over them all the share is 40%. Rashba's pattern makes up 5% of the spins' squared length, with the same weights.", "The remaining notes are on the crystal's structure and ground state.", "The crystal's relaxation moved far from the starting structure."]}, "run_times": {"this_property": ["r²SCAN+SOC single point with band energies (10 atoms, 45 k-points, with a search for the band edges over many further k-points): 4.0 min on 16 vCPUs (Intel Xeon)."]}}